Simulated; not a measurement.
{"material": "amorphous SiO₂/largely crystalline HfO₂ with an oxide layer of 75% Zr and 25% Sn", "family": "dipole layers between amorphous silica and largely crystalline hafnia", "design": {"dopant": "Zr", "codopant": "Sn", "share": 25}, "added_cations_1e14_per_cm2": {"Sn": 1.81, "Zr": 5.44}, "method": "Learned potentials made this structure. NEP89 quenched the two films, and PET-MAD relaxed them, and then, with every mass set to 25 u, melted the middle of the stack at 5000 K, held it at 3200 K for 4.5 ps, cooled it to 1400 K in 9 ps and then to 100 K, and relaxed it. r²SCAN at 500 eV (PAW, Γ point, dipole correction) then relaxed it for up to 12 steps, towards 0.12 eV/Å. Atoms tagged 0 stayed where the potentials put them, and those tagged 2 moved as one body. The undoped stacks' and crystalline oxides' values were calculated beforehand in the DFT code, with the same PAW files. A threshold shift is the vacuum step of a blank, which is the same stack with a layer of HfO₂, less this stack's.", "check_against_measurements": "This method missed its check: for six elements, differences between mean shifts were 0.32 V off, where 0.25 was allowed and predicting no change gives 0.44. That supports a large change's direction, and not its size. The other quantities are unchecked. No measured shift was compared for Sn. No measured shift was compared for Zr.", "limits": "There is no silicon channel, gate metal or fixed charge, and the layer was put at the interface by hand. The potentials have no explicit long-range electrostatics. PET-MAD's energies favour large dipoles more than r²SCAN's do, so it probably exaggerates differences between layers. The slab's free faces can set its gap. The melt's height is fixed by an assumed volume for each oxide, which the added thickness mostly repeats.", "note": "This is one small glass. Its step scatters from glass to glass by 0.6 to 1.2 V, depending on the layer, so only the mean of many is a prediction. A state's shares are as the DFT code divides it among the atoms, and another division would give other shares.", "zero_of_the_shifts": "The blank only adds HfO₂ to HfO₂, which should shift nothing, yet its vacuum step lies 0.26 ± 0.05 V from that of the stack with no layer, for an unknown cause. So the zero of these shifts is unsure by about that much, and those from the blank were mostly more negative than the measured ones. This layer's mean shift is negative from the blank and positive from the stack with no layer, so the calculation doesn't show which way it moves a threshold.", "threshold_shift_of_all_cells_V": {"mean": -0.15, "standard_error": 0.069, "cells": 124, "mean_from_the_stack_with_no_layer": 0.107}, "r2SCAN": {"vacuum_step_hafnia_less_silica_eV": -1.687, "slab_gap_eV": 4.332, "highest_filled_state_shares": {"O": 0.96, "Si": 0.01, "Hf": 0.02, "Zr": 0.01, "Sn": 0.0}, "lowest_empty_state_shares": {"O": 0.4, "Si": 0.0, "Hf": 0.59, "Zr": 0.01, "Sn": 0.0}, "threshold_shift_V": 0.143, "largest_force_left_eV_per_angstrom": 0.099, "dopants": {"Sn": {"effective_coordination_number": 4.7, "oxygen_bond_angstrom": 1.987, "share_of_its_oxygens_on_Si": 0.5, "share_of_its_oxygens_on_Hf": 0.2}, "Zr": {"effective_coordination_number": 4.9, "oxygen_bond_angstrom": 2.066, "share_of_its_oxygens_on_Si": 0.52, "share_of_its_oxygens_on_Hf": 0.41}}, "Si_O_Si_bridges": 37, "oxygens_on_one_Si": 22, "O_O_bonds": 0}, "structure_from_the_learned_potentials": {"cell_angstrom": [10.5, 10.5, 29.0], "elements": "O Si Si Si O O O Si O O O O O O O Si O O Si Si O O Si O O Si O O Si O Si O Si O Si O O O Si O O O O O Si Si O O O Si O O O O Si O O Si O O O O O Si O Si O Si Si Si O O O O O Hf O Hf O O Hf Hf Hf Hf Hf O O O Hf O O O O Hf O Hf O O O O O O O O O O O O O Hf O Hf Hf O Hf Hf O O O O Hf Hf O O O Hf O O Hf O Hf Hf Hf O O O Hf O O O O Hf O O Zr O O O Sn O O O Zr O O O Zr Zr Sn Zr O O Zr O O O O O", "tags": "111010100110101011000100100011101000011111101111011010101000010100111010111121111111212121222221221212221222122122211111211122211122221122122121111111111111111111111111", "positions_angstrom": [[6.884, 7.422, 12.144], [5.973, 9.653, 10.044], [10.035, 9.504, 16.941], [6.634, 8.382, 7.327], [3.587, 5.052, 13.75], [3.826, 2.789, 8.642], [9.155, 6.115, 16.668], [9.465, 2.589, 8.094], [0.504, 2.255, 7.631], [5.081, 8.343, 10.439], [9.529, 7.194, 10.812], [0.215, 10.23, 7.588], [7.035, 10.045, 11.249], [9.564, 5.928, 5.907], [1.889, 10.073, 12.087], [0.152, 10.073, 5.953], [9.871, 9.783, 11.657], [7.898, 4.476, 10.844], [8.408, 1.641, 5.658], [4.251, 2.934, 7.102], [5.741, 6.997, 7.329], [1.047, 8.666, 9.967], [5.97, 5.375, 7.25], [7.142, 5.053, 6.186], [5.435, 5.623, 11.014], [5.689, 0.572, 5.92], [8.088, 7.968, 6.783], [10.138, 7.206, 8.218], [9.207, 3.482, 11.047], [9.799, 5.891, 19.423], [6.41, 4.551, 10.258], [8.391, 1.663, 7.293], [4.536, 1.966, 9.889], [6.766, 9.087, 8.769], [2.854, 0.858, 5.966], [1.548, 0.157, 5.293], [4.211, 0.313, 5.25], [1.082, 0.728, 9.825], [0.221, 7.3, 9.712], [9.362, 7.191, 13.948], [5.608, 3.118, 10.553], [2.455, 7.171, 14.683], [0.08, 4.29, 11.269], [4.683, 4.481, 6.803], [6.416, 10.473, 12.743], [2.951, 6.486, 13.267], [1.622, 6.266, 12.391], [9.276, 2.527, 9.712], [3.076, 2.492, 6.04], [1.914, 5.973, 15.779], [1.265, 6.058, 9.82], [6.43, 4.784, 8.685], [5.223, 0.532, 9.56], [9.149, 4.119, 7.698], [5.417, 7.208, 11.56], [2.651, 0.53, 7.576], [2.78, 4.318, 11.217], [9.586, 7.378, 6.684], [9.504, 0.503, 5.259], [8.792, 3.213, 5.259], [6.974, 1.133, 5.069], [3.664, 1.768, 11.217], [6.045, 9.573, 6.414], [0.802, 9.979, 10.906], [5.433, 1.809, 6.956], [8.686, 4.574, 6.204], [8.913, 2.708, 12.426], [8.629, 6.285, 15.094], [1.429, 5.179, 11.162], [1.196, 0.878, 8.21], [0.818, 9.459, 16.049], [10.424, 8.464, 5.787], [8.457, 2.989, 20.384], [6.589, 2.325, 18.325], [9.265, 3.023, 18.072], [6.544, 9.286, 19.804], [10.161, 1.358, 22.116], [1.597, 6.431, 18.877], [6.512, 1.514, 13.133], [3.284, 5.374, 16.407], [3.037, 3.861, 19.824], [8.395, 6.778, 18.433], [9.959, 9.57, 19.843], [8.153, 1.264, 17.478], [6.661, 5.137, 23.504], [6.859, 5.602, 19.134], [4.912, 9.089, 23.869], [3.607, 5.596, 19.027], [4.912, 7.721, 22.398], [6.708, 8.098, 18.101], [3.156, 3.886, 21.918], [6.66, 6.604, 22.11], [10.164, 3.886, 21.921], [10.16, 5.135, 23.507], [3.158, 1.357, 22.113], [1.553, 1.401, 18.167], [4.908, 3.84, 23.869], [1.413, 9.085, 23.87], [4.783, 8.137, 16.32], [10.16, 6.605, 22.114], [4.9, 3.067, 20.315], [1.412, 3.839, 23.881], [1.41, 1.028, 23.931], [8.41, 1.032, 23.93], [10.123, 0.358, 17.946], [8.407, 6.283, 23.928], [6.668, 3.884, 21.921], [4.912, 1.03, 23.923], [6.35, 0.229, 16.859], [4.911, 2.471, 22.397], [6.668, 9.134, 21.915], [10.26, 3.96, 19.723], [1.41, 7.72, 22.396], [1.409, 6.282, 23.928], [8.411, 7.722, 22.396], [2.754, 8.866, 16.214], [5.803, 5.382, 16.806], [5.901, 3.995, 13.791], [0.908, 2.179, 16.472], [3.154, 7.976, 18.264], [10.16, 10.382, 23.501], [3.187, 9.33, 19.726], [4.929, 10.492, 19.481], [4.928, 7.979, 20.227], [3.162, 6.606, 22.114], [6.663, 10.386, 23.5], [10.163, 9.135, 21.914], [3.227, 2.521, 18.324], [6.724, 3.73, 19.778], [8.392, 8.08, 20.246], [1.41, 2.473, 22.405], [8.412, 2.475, 22.403], [3.16, 10.382, 23.5], [8.416, 3.84, 23.88], [3.023, 0.016, 17.635], [1.408, 7.917, 20.252], [3.159, 5.134, 23.505], [6.664, 1.356, 22.11], [8.592, 4.693, 14.705], [4.912, 6.282, 23.931], [8.414, 9.089, 23.871], [4.992, 6.753, 17.944], [3.16, 9.134, 21.913], [1.389, 10.393, 19.716], [7.693, 2.947, 13.96], [0.9, 4.931, 15.167], [9.926, 8.384, 18.167], [8.478, 2.186, 15.698], [4.764, 4.424, 15.435], [4.158, 7.285, 12.586], [7.198, 9.562, 13.852], [4.887, 10.036, 12.584], [4.835, 1.389, 17.601], [3.289, 10.076, 14.845], [1.379, 7.008, 16.884], [3.345, 2.347, 13.673], [6.628, 8.936, 15.753], [4.187, 3.514, 12.374], [3.253, 0.48, 13.084], [10.242, 3.742, 16.353], [1.483, 5.069, 20.374], [4.839, 2.581, 16.099], [8.739, 8.211, 12.313], [7.259, 7.138, 15.344], [8.563, 9.721, 16.353], [1.287, 2.53, 20.057], [0.913, 4.484, 17.987], [8.158, 0.048, 19.441]]}, "structure_after_r2SCAN": {"cell_angstrom": [10.5, 10.5, 29.0], "elements": "O Si Si Si O O O Si O O O O O O O Si O O Si Si O O Si O O Si O O Si O Si O Si O Si O O O Si O O O O O Si Si O O O Si O O O O Si O O Si O O O O O Si O Si O Si Si Si O O O O O Hf O Hf O O Hf Hf Hf Hf Hf O O O Hf O O O O Hf O Hf O O O O O O O O O O O O O Hf O Hf Hf O Hf Hf O O O O Hf Hf O O O Hf O O Hf O Hf Hf Hf O O O Hf O O O O Hf O O Zr O O O Sn O O O Zr O O O Zr Zr Sn Zr O O Zr O O O O O", "tags": "111010100110101011000100100011101000011111101111011010101000010100111010111121111111212121222221221212221222122122211111211122211122221122122121111111111111111111111111", "positions_angstrom": [[6.809, 7.482, 12.125], [5.938, 9.671, 10.008], [9.849, 9.659, 16.75], [6.634, 8.382, 7.327], [3.452, 5.112, 13.698], [3.826, 2.789, 8.642], [8.963, 6.19, 16.57], [9.465, 2.589, 8.094], [0.504, 2.255, 7.631], [5.026, 8.378, 10.393], [9.476, 7.223, 10.804], [0.215, 10.23, 7.588], [6.978, 10.085, 11.225], [9.564, 5.928, 5.907], [1.777, 10.078, 12.12], [0.152, 10.073, 5.953], [9.784, 9.854, 11.565], [7.849, 4.458, 10.878], [8.408, 1.641, 5.658], [4.251, 2.934, 7.102], [5.741, 6.997, 7.329], [1.031, 8.663, 9.99], [5.97, 5.375, 7.25], [7.142, 5.053, 6.186], [5.41, 5.668, 10.964], [5.689, 0.572, 5.92], [8.088, 7.968, 6.783], [10.138, 7.206, 8.218], [9.169, 3.463, 11.044], [9.524, 6.097, 19.28], [6.376, 4.566, 10.255], [8.391, 1.663, 7.293], [4.522, 1.973, 9.88], [6.766, 9.087, 8.769], [2.854, 0.858, 5.966], [1.548, 0.157, 5.293], [4.211, 0.313, 5.25], [1.079, 0.733, 9.819], [0.184, 7.313, 9.716], [9.24, 7.352, 13.923], [5.558, 3.147, 10.555], [2.337, 7.292, 14.556], [0.045, 4.266, 11.256], [4.683, 4.481, 6.803], [6.312, 10.572, 12.682], [2.854, 6.548, 13.182], [1.532, 6.294, 12.316], [9.242, 2.519, 9.707], [3.076, 2.492, 6.04], [1.76, 6.117, 15.656], [1.203, 6.047, 9.783], [6.43, 4.784, 8.685], [5.202, 0.548, 9.527], [9.149, 4.119, 7.698], [5.36, 7.24, 11.51], [2.651, 0.53, 7.576], [2.745, 4.347, 11.161], [9.586, 7.378, 6.684], [9.504, 0.503, 5.259], [8.792, 3.213, 5.259], [6.974, 1.133, 5.069], [3.621, 1.772, 11.186], [6.045, 9.573, 6.414], [0.748, 9.996, 10.886], [5.433, 1.809, 6.956], [8.686, 4.574, 6.204], [8.866, 2.7, 12.427], [8.446, 6.427, 15.004], [1.376, 5.174, 11.12], [1.196, 0.878, 8.21], [0.622, 9.593, 15.837], [10.424, 8.464, 5.787], [8.181, 3.29, 20.216], [6.405, 2.554, 18.178], [9.196, 3.069, 17.975], [6.345, 9.53, 19.634], [9.898, 1.648, 21.952], [1.306, 6.682, 18.739], [6.336, 1.639, 13.009], [3.117, 5.528, 16.316], [2.775, 4.109, 19.661], [8.153, 6.995, 18.275], [9.824, 9.737, 19.667], [7.964, 1.42, 17.384], [6.398, 5.427, 23.341], [6.593, 5.879, 19.029], [4.649, 9.379, 23.705], [3.349, 5.847, 18.909], [4.649, 8.011, 22.235], [6.503, 8.326, 17.947], [2.894, 4.177, 21.755], [6.398, 6.895, 21.946], [9.901, 4.176, 21.758], [9.897, 5.426, 23.344], [2.896, 1.647, 21.95], [1.317, 1.653, 18.024], [4.645, 4.13, 23.706], [1.15, 9.376, 23.707], [4.573, 8.252, 16.24], [9.897, 6.895, 21.95], [4.64, 3.312, 20.153], [1.15, 4.129, 23.718], [1.147, 1.318, 23.767], [8.148, 1.322, 23.766], [9.972, 0.488, 17.763], [8.144, 6.574, 23.764], [6.405, 4.174, 21.758], [4.649, 1.32, 23.759], [6.131, 0.376, 16.807], [4.648, 2.761, 22.234], [6.405, 9.424, 21.752], [10.012, 4.183, 19.585], [1.147, 8.01, 22.232], [1.147, 6.572, 23.765], [8.148, 8.013, 22.233], [2.556, 9.022, 16.111], [5.627, 5.53, 16.763], [5.766, 4.116, 13.73], [0.747, 2.371, 16.286], [2.884, 8.209, 18.158], [9.898, 10.673, 23.338], [2.975, 9.616, 19.563], [4.713, 10.749, 19.366], [4.703, 8.238, 20.056], [2.9, 6.896, 21.95], [6.4, 10.676, 23.337], [9.9, 9.425, 21.751], [3.006, 2.74, 18.182], [6.446, 3.988, 19.615], [8.154, 8.307, 20.079], [1.147, 2.763, 22.241], [8.15, 2.765, 22.239], [2.897, 10.672, 23.337], [8.153, 4.13, 23.716], [2.781, 0.223, 17.531], [1.052, 8.21, 20.083], [2.897, 5.425, 23.342], [6.402, 1.647, 21.947], [8.415, 4.85, 14.556], [4.65, 6.572, 23.768], [8.151, 9.379, 23.708], [4.767, 6.936, 17.86], [2.897, 9.424, 21.75], [1.178, 10.676, 19.61], [7.558, 3.064, 13.86], [0.74, 5.075, 15.049], [9.746, 8.529, 17.976], [8.298, 2.364, 15.604], [4.62, 4.592, 15.363], [4.088, 7.311, 12.516], [7.096, 9.711, 13.812], [4.801, 10.07, 12.538], [4.63, 1.594, 17.499], [3.256, 10.227, 14.807], [1.2, 7.17, 16.726], [3.181, 2.407, 13.591], [6.409, 9.095, 15.675], [4.116, 3.541, 12.351], [3.173, 0.539, 13.007], [10.051, 3.908, 16.214], [1.228, 5.336, 20.228], [4.644, 2.738, 15.965], [8.654, 8.308, 12.242], [7.087, 7.29, 15.292], [8.351, 9.893, 16.24], [1.061, 2.793, 19.935], [0.698, 4.689, 17.864], [7.98, 0.261, 19.274]]}, "run_times": ["melt and quench of 2 cells with the learned potential PET-MAD, 64 runs (168 atoms): 4,384 to 7,392 s each on 4 vCPUs (AMD EPYC).", "r²SCAN relaxation, 128 runs (168 atoms): 112 to 1,447 s each on 16 vCPUs (AMD EPYC, Intel Xeon).", "HSE06 single point, 4 runs (168 atoms): 461 to 690 s each on 16 vCPUs (AMD EPYC, Intel Xeon)."]}